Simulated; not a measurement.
{"formula": "Na2YPuO4", "space_group": "P2/m", "property": "band gap", "method": {"name": "HSE06, without phonons or spin–orbit coupling", "program": "dft", "known_error": "We have no test on such magnets, and in our tests on four magnetic dioxides of actinides HSE06 missed the measured gap by 0.3 eV on average."}, "notes": ["Whether the gap is direct is judged in the zone of the magnetic cell, which is 4 times as large as the crystal's primitive cell and folds its bands.", "Spin–orbit coupling, which is left out, splits a partly filled f shell, and may change this gap markedly.", "The remaining notes are on the crystal's structure and ground state.", "A partly filled 5f shell has several states in r²SCAN, and a calculation can end in one that is up to 0.1 eV per atom above the lowest, with another gap and another ranking of the magnetic orders.", "r²SCAN puts the filled 5f levels of plutonium too high and the empty ones too low, so the real gap may be much wider than r²SCAN's, as it was by 1.5 to 2 eV in our tests of three dioxides.", "r²SCAN can choose the wrong magnetic order, or give one to a crystal that really has none."], "caution": "Some of these results are doubtful; see the notes after them.", "structure": {"cell": {"a": 5.884, "b": 3.448, "c": 6.048, "beta": 110.29}, "sites": [["Na", "1a", 0, 0, 0], ["Na", "1f", 0, 0.5, 0.5], ["Y", "1e", 0.5, 0.5, 0], ["Pu", "1g", 0.5, 0, 0.5], ["O", "2m", 0.2852, 0, 0.7679], ["O", "2n", 0.2829, 0.5, 0.2504]], "relaxed_in": "r²SCAN", "starting_structure": "a calculated one from the Alexandria database"}, "values": {"band_gap_eV": 2.69, "gap_type": "direct", "least_direct_gap_eV": 2.69, "band_gap_with_spin_orbit_eV": null}, "ground_state": {"method": "r²SCAN", "program": "dft", "energy_above_hull_meV_per_atom": 19, "band_gap_eV": 0.96, "band_gap_with_spin_orbit_eV": 0.79, "magnetic_order": "antiferromagnetic"}, "notes_on_the_results": {"notes": ["HSE06's state is the lower of two that were found with the d or f orbitals filled differently, by 86 meV per atom.", "HSE06 with spin–orbit coupling isn't set up here for magnets. The change that the coupling makes in r²SCAN would leave a gap of 2.52 eV, but what it does to this partly filled shell there needn't hold in HSE06.", "The remaining notes are on the crystal's structure and ground state.", "The ground state's moments on plutonium are the spins alone, without the orbital moments that spin–orbit coupling brings. The real moments on plutonium, and their order, may be quite different, or they may vanish.", "The ground state's band edges weren't searched for again with spin–orbit coupling, so its gap with that may be too wide."]}, "run_times": {"this_property": ["HSE06 single point with band energies, 2 runs (32 atoms, 18 k-points, bands at 6 k-points, spin-polarised): 19 min each on 16 vCPUs (Intel Xeon).", "PBEsol+U single point, 6 runs (32 atoms, 8 k-points, spin-polarised): 41 s to 11 min each on 4 vCPUs (Intel Xeon), summing to 32 min.", "PBEsol+U search for the lowest filling of the orbitals (32 atoms, 8 k-points, spin-polarised, light settings): 18 min on 4 vCPUs (Intel Xeon).", "Together these used 14 vCPU-hours."]}}